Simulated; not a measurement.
{"formula": "IrZn15", "space_group": "P-6m2", "property": "plasma frequency and Fermi velocity", "method": {"name": "r²SCAN", "program": "The DFT code and BoltzTraP2 26.3.1", "known_error": "In our tests on 28 metals, its plasma frequencies missed the measured ones by 13% in the median and were mostly too high, most of all in the magnets Fe and FeSn, at 1.7 and 2.6 times the measured."}, "notes": ["BoltzTraP2 interpolated the bands from 1188 irreducible k-points. The sums over the Fermi surface are at 300 K, without spin–orbit coupling. The plasma frequency is Drude's, unscreened. All electrons are taken to have one mean free path λ, which isn't calculated. Correlations that make electrons heavier are left out."], "structure": {"cell": {"a": 5.46, "c": 8.62}, "sites": [["Ir", "1a", 0, 0, 0], ["Zn", "1b", 0, 0, 0.5], ["Zn", "2h", "1/3", "2/3", 0.2584], ["Zn", "3j", 0.4966, 0.5034, 0], ["Zn", "3k", 0.5014, 0.4986, 0.5], ["Zn", "6n", 0.8339, 0.1661, 0.2476]], "relaxed_in": "r²SCAN", "starting_structure": "a calculated one from the Alexandria database"}, "values": {"plasma_frequency_eV": 5.83, "rms_fermi_velocity_1e5_m_per_s": 9.36, "resistivity_times_mean_free_path_1e-16_ohm_m2": 14.3, "lowest_plasma_frequency_eV": 5.82, "highest_plasma_frequency_eV": 5.84, "resistivity_times_mean_free_path_along_best_axis_1e-16_ohm_m2": 13.8, "resistivity_times_mean_free_path_along_worst_axis_1e-16_ohm_m2": 14.5}, "ground_state": {"method": "r²SCAN", "program": "dft", "energy_above_hull_meV_per_atom": 28, "magnetic_order": "none"}, "notes_on_the_results": {"notes": ["The plasma frequency is 5.84 eV in the ab plane and 5.82 along c, with a root mean square of 5.83. On their own k-mesh, these sums have 0.21 states per eV and atom at the Fermi level.", "The resistivity times λ is 14.5 × 10⁻¹⁶ Ω m² in the ab plane and 13.8 along c, with a harmonic mean of 14.3."]}, "run_times": {"this_property": ["r²SCAN single point with band energies, 9 runs (16 atoms, 245 k-points): from 13 s (bands at 48 k-points) to 82 s (bands at 1,188 k-points) on 16 vCPUs (AMD EPYC), summing to 6.5 min.", "BoltzTraP2, band interpolation and Boltzmann transport, 5 runs (16 atoms, 7 bands): from 15 s (48 irreducible k-points) to 27 s (1,188 irreducible k-points) on 4 vCPUs (Intel Xeon), summing to 92 s.", "Together these used 1.8 vCPU-hours."]}}